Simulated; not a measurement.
{"material": "amorphous Ca₀.₆Si₀.₄O₁.₄ on monolayer WSe₂", "family": "amorphous insulators on monolayer channels", "design": {"channel": "WSe2", "host": "Ca", "guest": "Si", "share": 0.4, "nitrogen": 0}, "what": "one periodic stack of amorphous Ca₀.₆Si₀.₄O₁.₄ and monolayer WSe₂, with two interfaces", "formula": "Ca33W12H8O81Se24Si22", "method": "A stack is periodic, with one perfect trigonal prismatic sheet of 12 formula units between the two faces of a film of the insulator. The film was melted and quenched alone by the learned potential PET-MAD, with every mass set to 25 u, and four hydrogens on each face, which extra anions balance (two H₂O in an oxide). Restraints kept it within 21 Å, the anions apart, and each hydrogen on an anion near its face. That potential, with D3's dispersion, laid the sheet on the film and set the stack's height. Then r²SCAN+rVV10 relaxed its atoms for up to about eight steps at Γ, and r²SCAN at one other k-point lined up the sheet and the film's middle by the potentials at their atoms. The insulator's edges are medians over 6 cells of the glass alone, which PET-MAD quenched and r²SCAN relaxed. They are from PBE0 with 1/ε∞ of exact exchange, in one snapshot of PET-MAD's zero-point and 300 K vibrations. The sheet is cut from the 2H crystal, as r²SCAN+rVV10 relaxes that. Its edges are the free sheet's in HSE06, each moved as spin–orbit coupling moves r²SCAN's. The code is our DFT code, but for the crystal, the spin–orbit shifts and the glass's ε∞, which are VASP's.", "check_against_measurements": {"summary": "This method failed its check, against 20 barriers for holes by photoemission on MoS₂ and WS₂ of one or more layers. A change of insulator was 1.31 eV off (root mean square), where 0.5 was allowed and predicting no change gives 1.28. The values were 1.0 eV off, and the worst, one each of TiO₂ and ZnO, 2.5 eV. Three changes of channel on silica were 0.95 eV off, against 0.57. Six conduction edges by internal photoemission were from 0.4 eV too low to 1.4 eV too high. These figures are from before hydrogen was tethered to the anions in the melt. The channel's gap, which the barrier for electrons subtracts, is unchecked, as are the density, the permittivity and the bonds.", "properties": {}}, "caveats": ["The barriers rest on the dipoles of the film's faces, which the potential and the assumed amount of hydrogen set, and the standard errors leave that out. The potential feels no long-range field, and nothing keeps a film unpolarised. So a stack's barriers are for the film's middle, between faces whose own can differ by 2 eV. An insulator that is grown on a sheet may meet it quite differently, and its screening of the sheet's gap isn't included.", "A stack has a gap if r²SCAN gives it over 0.3 eV at its one k-point. The others are averaged in, and the mean is unsound if they are the majority.", "By our own rule, a cell is partly crystallised if its cations' strongest Bragg peak is over half a perfect crystal's. Glassy ones have 0.15 to 0.4 of it, and some lie between.", "The hybrid's gaps of these glasses can miss those of real films by about 2 eV either way. Silica's is 9.9 eV against a measured 8.9 (Afanas'ev and Stesmans, 2000).", "The quick quench leaves defects in some films, such as molecules of water, or silicon with under four anions."], "this_stack": {"electron_barrier_ev": 3.346, "hole_barrier_ev": 1.667, "r2scan_gap_at_one_k_point_ev": 1.098}, "mean_of_all_stacks": {"electron_barrier_ev": 2.675, "hole_barrier_ev": 2.337, "percent_with_a_gap": 100.0}, "partly_crystallised": false, "strongest_bragg_peak_of_the_cations": 0.178, "closest_pair_across_without_hydrogen": {"atoms": "Se–O", "angstrom": 2.9}, "hydrogens_on_no_anion": 0, "quench_ps": 15.3, "structure_from_learned_potential": {"lattice_angstrom": [[11.424, 0.0, 0.0], [-5.712, 9.894, 0.0], [0.0, 0.0, 26.022]], "sites_fractional": [["W", 0.1791, 0.6918, 0.0654], ["Se", 0.8465, 0.3592, 0.0011], ["Se", 0.8474, 0.3589, 0.1274], ["W", 0.3453, 0.0247, 0.0657], ["Se", 0.0132, 0.6925, 0.001], ["Se", 0.0123, 0.6908, 0.1293], ["W", 0.1797, 0.1915, 0.0656], ["Se", 0.8473, 0.8578, 0.0013], ["Se", 0.8461, 0.8583, 0.1292], ["W", 0.3466, 0.5241, 0.0652], ["Se", 0.0147, 0.1912, 0.0006], ["Se", 0.013, 0.1922, 0.1295], ["W", 0.5129, 0.858, 0.0646], ["Se", 0.1816, 0.5262, 0.0015], ["Se", 0.1794, 0.5242, 0.1288], ["W", 0.5121, 0.3587, 0.0657], ["Se", 0.1797, 0.0248, 0.0016], ["Se", 0.1792, 0.0245, 0.13], ["W", 0.6799, 0.6912, 0.0651], ["Se", 0.3464, 0.3574, 0.0013], ["Se", 0.3457, 0.3585, 0.1297], ["W", 0.8493, 0.0257, 0.0647], ["Se", 0.5132, 0.691, 0.001], ["Se", 0.5134, 0.6919, 0.1283], ["W", 0.679, 0.192, 0.064], ["Se", 0.3458, 0.8592, 0.0019], ["Se", 0.347, 0.8577, 0.1291], ["W", 0.8458, 0.5264, 0.0648], ["Se", 0.5107, 0.1919, 0.0015], ["Se", 0.5133, 0.1916, 0.1286], ["W", 0.0135, 0.8584, 0.0656], ["Se", 0.6783, 0.5243, 0.001], ["Se", 0.68, 0.5255, 0.1294], ["W", 0.0144, 0.3577, 0.0646], ["Se", 0.6808, 0.0239, 0.0009], ["Se", 0.6821, 0.0268, 0.1266], ["Ca", 0.4357, 0.0147, 0.2452], ["O", 0.6372, 0.8987, 0.7395], ["Ca", 0.0278, 0.1243, 0.5755], ["O", 0.3732, 0.7652, 0.774], ["O", 0.8212, 0.1151, 0.5603], ["Ca", 0.3848, 0.2477, 0.7976], ["Ca", 0.5844, 0.6664, 0.4643], ["O", 0.2256, 0.8995, 0.7623], ["Si", 0.2345, 0.0634, 0.486], ["Si", 0.6406, 0.4838, 0.3703], ["Ca", 0.2491, 0.6782, 0.8483], ["O", 0.7069, 0.2236, 0.3428], ["O", 0.7772, 0.5002, 0.399], ["O", 0.1301, 0.7984, 0.576], ["O", 0.4415, 0.1171, 0.318], ["Si", 0.0506, 0.1855, 0.3372], ["O", 0.198, 0.6722, 0.5096], ["O", 0.4229, 0.8357, 0.8936], ["Si", 0.8176, 0.5336, 0.4601], ["Si", 0.972, 0.3037, 0.6852], ["Ca", 0.2658, 0.69, 0.6909], ["Si", 0.7302, 0.4685, 0.7985], ["O", 0.5132, 0.1793, 0.6261], ["O", 0.5054, 0.3583, 0.3937], ["Si", 0.1577, 0.6715, 0.5689], ["Ca", 0.7346, 0.9591, 0.4036], ["O", 0.5823, 0.4207, 0.7704], ["O", 0.0254, 0.4676, 0.8862], ["O", 0.4606, 0.6843, 0.6824], ["O", 0.1851, 0.05, 0.8287], ["O", 0.0623, 0.0435, 0.3377], ["Si", 0.939, 0.522, 0.6378], ["O", 0.8421, 0.6197, 0.779], ["O", 0.2231, 0.695, 0.4154], ["Ca", 0.3355, 0.39, 0.5336], ["Ca", 0.7818, 0.1613, 0.7719], ["Ca", 0.1471, 0.3115, 0.4405], ["O", 0.4855, 0.7887, 0.4287], ["O", 0.4917, 0.6052, 0.264], ["O", 0.3593, 0.1427, 0.7224], ["Ca", 0.926, 0.8391, 0.4873], ["Si", 0.5508, 0.1024, 0.3538], ["O", 0.9573, 0.181, 0.3866], ["O", 0.0204, 0.0136, 0.7504], ["O", 0.5803, 0.9139, 0.2319], ["O", 0.2081, 0.2888, 0.354], ["O", 0.589, 0.9768, 0.8227], ["Si", 0.3499, 0.6536, 0.4097], ["Si", 0.2219, 0.9289, 0.8239], ["O", 0.01, 0.5352, 0.5804], ["Si", 0.347, 0.9959, 0.7207], ["O", 0.2923, 0.2195, 0.4658], ["O", 0.277, 0.8192, 0.2734], ["O", 0.7824, 0.4314, 0.6337], ["Ca", 0.3966, 0.9199, 0.4631], ["O", 0.7462, 0.608, 0.4864], ["O", 0.5651, 0.962, 0.5362], ["Ca", 0.7743, 0.3108, 0.8817], ["O", 0.848, 0.1653, 0.8557], ["O", 0.1089, 0.0157, 0.5259], ["Ca", 0.7617, 0.0719, 0.282], ["O", 0.796, 0.9051, 0.321], ["Ca", 0.6371, 0.3088, 0.6978], ["O", 0.9885, 0.2078, 0.286], ["O", 0.7001, 0.7294, 0.8896], ["O", 0.3339, 0.6162, 0.3502], ["O", 0.2018, 0.9649, 0.4368], ["O", 0.7581, 0.1235, 0.4649], ["O", 0.0676, 0.9395, 0.643], ["Si", 0.6194, 0.8043, 0.6869], ["O", 0.0916, 0.2067, 0.8224], ["Ca", 0.4351, 0.7719, 0.2925], ["O", 0.1257, 0.7924, 0.8531], ["O", 0.276, 0.3466, 0.7523], ["Si", 0.7196, 0.0198, 0.5134], ["Ca", 0.6607, 0.0907, 0.6171], ["Ca", 0.4911, 0.7581, 0.5807], ["O", 0.5346, 0.4143, 0.6517], ["Si", 0.1054, 0.6075, 0.4575], ["O", 0.1109, 0.3026, 0.5267], ["Ca", 0.1729, 0.1563, 0.6872], ["Ca", 0.5341, 0.2624, 0.4742], ["Ca", 0.2945, 0.0135, 0.5978], ["O", 0.753, 0.3395, 0.7849], ["O", 0.5954, 0.114, 0.9034], ["O", 0.0176, 0.302, 0.7463], ["Ca", 0.1111, 0.728, 0.3279], ["O", 0.0428, 0.4491, 0.4512], ["Ca", 0.9307, 0.3293, 0.5258], ["O", 0.1817, 0.4683, 0.8181], ["Ca", 0.881, 0.7146, 0.8617], ["O", 0.5115, 0.5996, 0.5456], ["O", 0.5183, 0.3503, 0.5528], ["Si", 0.4681, 0.291, 0.6101], ["O", 0.4987, 0.0244, 0.7407], ["O", 0.5055, 0.1013, 0.4132], ["Ca", 0.8508, 0.3046, 0.406], ["O", 0.3622, 0.0621, 0.5155], ["O", 0.9217, 0.94, 0.8458], ["O", 0.78, 0.39, 0.4845], ["O", 0.5655, 0.9715, 0.3371], ["O", 0.302, 0.2201, 0.6109], ["O", 0.2736, 0.6834, 0.605], ["O", 0.9853, 0.4941, 0.3236], ["O", 0.9363, 0.7761, 0.3208], ["Si", 0.4922, 0.9858, 0.8719], ["Si", 0.5126, 0.9013, 0.7688], ["Ca", 0.5013, 0.5206, 0.7146], ["O", 0.3138, 0.9063, 0.6703], ["O", 0.6597, 0.4742, 0.3086], ["Ca", 0.4006, 0.4694, 0.3383], ["Si", 0.9238, 0.8968, 0.3483], ["Ca", 0.7126, 0.6902, 0.2909], ["O", 0.7409, 0.8945, 0.4953], ["O", 0.7309, 0.4776, 0.8611], ["O", 0.8865, 0.8797, 0.4085], ["O", 0.8798, 0.7575, 0.5775], ["Ca", 0.676, 0.5653, 0.5766], ["O", 0.9839, 0.6443, 0.4596], ["Si", 0.0093, 0.8008, 0.6112], ["Ca", 0.7376, 0.937, 0.8806], ["Ca", 0.78, 0.3825, 0.2849], ["O", 0.653, 0.899, 0.6378], ["Ca", 0.3032, 0.1438, 0.376], ["O", 0.3382, 0.5277, 0.4428], ["O", 0.7042, 0.7287, 0.6974], ["O", 0.021, 0.4687, 0.6752], ["O", 0.8078, 0.2196, 0.6861], ["O", 0.9856, 0.6795, 0.6557], ["O", 0.6199, 0.6154, 0.375], ["Si", 0.1497, 0.3401, 0.784], ["O", 0.0469, 0.2462, 0.6509], ["Si", 0.0427, 0.0461, 0.8106], ["Ca", 0.915, 0.7915, 0.7213], ["O", 0.3809, 0.0163, 0.8424], ["O", 0.6802, 0.1978, 0.2347], ["H", 0.7011, 0.1942, 0.1992], ["H", 0.5782, 0.8619, 0.2027], ["H", 0.0429, 0.4577, 0.3149], ["H", 0.4636, 0.5671, 0.2303], ["H", 0.6258, 0.6446, 0.9005], ["H", 0.0582, 0.4555, 0.919], ["H", 0.0759, 0.4453, 0.8585], ["H", 0.944, 0.1972, 0.8558]]}, "structure_after_r2scan": {"lattice_angstrom": [[11.424, 0.0, 0.0], [-5.712, 9.894, 0.0], [0.0, 0.0, 26.022]], "sites_fractional": [["W", 0.2197, 0.7616, 0.0599], ["Se", 0.8851, 0.4277, 0.9968], ["Se", 0.8866, 0.427, 0.1239], ["W", 0.387, 0.0959, 0.0602], ["Se", 0.0532, 0.7612, 0.9954], ["Se", 0.054, 0.7616, 0.1245], ["W", 0.22, 0.2613, 0.06], ["Se", 0.8869, 0.928, 0.9955], ["Se", 0.8872, 0.9275, 0.1242], ["W", 0.3865, 0.5943, 0.0592], ["Se", 0.0541, 0.2609, 0.9955], ["Se", 0.0542, 0.262, 0.1246], ["W", 0.5534, 0.9278, 0.0596], ["Se", 0.2206, 0.5957, 0.9953], ["Se", 0.2206, 0.5949, 0.124], ["W", 0.5538, 0.4283, 0.0602], ["Se", 0.2206, 0.0948, 0.9956], ["Se", 0.2194, 0.0946, 0.1243], ["W", 0.7205, 0.7611, 0.0596], ["Se", 0.3872, 0.4272, 0.9955], ["Se", 0.3866, 0.4286, 0.124], ["W", 0.8885, 0.0951, 0.0602], ["Se", 0.5543, 0.7618, 0.9952], ["Se", 0.5529, 0.7598, 0.1228], ["W", 0.7185, 0.2593, 0.0601], ["Se", 0.3864, 0.9297, 0.9964], ["Se", 0.3869, 0.9279, 0.1241], ["W", 0.8868, 0.5956, 0.0603], ["Se", 0.5531, 0.2619, 0.9958], ["Se", 0.5535, 0.2619, 0.1245], ["W", 0.0537, 0.9276, 0.0599], ["Se", 0.7203, 0.5945, 0.9958], ["Se", 0.7203, 0.5953, 0.1246], ["W", 0.0542, 0.4277, 0.0598], ["Se", 0.722, 0.0937, 0.996], ["Se", 0.7205, 0.0926, 0.1236], ["Ca", 0.4302, 0.0063, 0.2488], ["O", 0.6243, 0.8801, 0.7438], ["Ca", 0.0157, 0.1047, 0.5765], ["O", 0.3584, 0.7471, 0.778], ["O", 0.811, 0.097, 0.5624], ["Ca", 0.3724, 0.2267, 0.7994], ["Ca", 0.572, 0.6482, 0.4656], ["O", 0.2114, 0.8802, 0.7632], ["Si", 0.2248, 0.0458, 0.488], ["Si", 0.6291, 0.467, 0.3725], ["Ca", 0.2365, 0.6579, 0.8525], ["O", 0.6981, 0.2082, 0.345], ["O", 0.768, 0.4844, 0.3999], ["O", 0.1212, 0.7799, 0.5775], ["O", 0.4318, 0.1037, 0.3215], ["Si", 0.0432, 0.1716, 0.3374], ["O", 0.1903, 0.6563, 0.5106], ["O", 0.4103, 0.8194, 0.8976], ["Si", 0.8085, 0.5167, 0.4611], ["Si", 0.9615, 0.285, 0.6866], ["Ca", 0.2539, 0.671, 0.6931], ["Si", 0.7195, 0.4492, 0.8001], ["O", 0.5018, 0.1614, 0.6284], ["O", 0.4956, 0.3418, 0.3968], ["Si", 0.1495, 0.6537, 0.5701], ["Ca", 0.7281, 0.9433, 0.4051], ["O", 0.5704, 0.4002, 0.7731], ["O", 0.0149, 0.4354, 0.8864], ["O", 0.4486, 0.6664, 0.6867], ["O", 0.1707, 0.0296, 0.83], ["O", 0.056, 0.0303, 0.3381], ["Si", 0.929, 0.5025, 0.6384], ["O", 0.8305, 0.5995, 0.7794], ["O", 0.2143, 0.6782, 0.4159], ["Ca", 0.324, 0.37, 0.5368], ["Ca", 0.7679, 0.1395, 0.772], ["Ca", 0.1407, 0.2978, 0.4412], ["O", 0.478, 0.7749, 0.4295], ["O", 0.4905, 0.5983, 0.2629], ["O", 0.3471, 0.1235, 0.7239], ["Ca", 0.9173, 0.822, 0.4878], ["Si", 0.5418, 0.0876, 0.3562], ["O", 0.9484, 0.1656, 0.3864], ["O", 0.0071, 0.996, 0.7517], ["O", 0.5764, 0.9139, 0.2293], ["O", 0.2004, 0.2755, 0.3544], ["O", 0.5741, 0.9599, 0.8259], ["Si", 0.3433, 0.6409, 0.4092], ["Si", 0.2071, 0.9082, 0.8248], ["O", 0.0013, 0.5173, 0.5811], ["Si", 0.3343, 0.9766, 0.722], ["O", 0.2816, 0.2022, 0.4681], ["O", 0.2703, 0.807, 0.2724], ["O", 0.7725, 0.41, 0.6341], ["Ca", 0.3875, 0.903, 0.4654], ["O", 0.7364, 0.5906, 0.4874], ["O", 0.5563, 0.9438, 0.5375], ["Ca", 0.7635, 0.2909, 0.8815], ["O", 0.833, 0.1412, 0.8561], ["O", 0.0996, 0.9966, 0.5283], ["Ca", 0.754, 0.0615, 0.2843], ["O", 0.7895, 0.8918, 0.3216], ["Ca", 0.6278, 0.2917, 0.6992], ["O", 0.9821, 0.1934, 0.2855], ["O", 0.6792, 0.705, 0.8852], ["O", 0.3309, 0.6071, 0.3492], ["O", 0.192, 0.9478, 0.4386], ["O", 0.7521, 0.1076, 0.4669], ["O", 0.0579, 0.9197, 0.6449], ["Si", 0.6073, 0.7867, 0.6907], ["O", 0.0797, 0.1887, 0.8241], ["Ca", 0.43, 0.7606, 0.2901], ["O", 0.1109, 0.7711, 0.8539], ["O", 0.2641, 0.3247, 0.7536], ["Si", 0.7112, 0.0022, 0.5149], ["Ca", 0.6491, 0.073, 0.6183], ["Ca", 0.4826, 0.7407, 0.5825], ["O", 0.526, 0.3972, 0.6539], ["Si", 0.0975, 0.591, 0.4585], ["O", 0.0999, 0.2836, 0.5277], ["Ca", 0.1614, 0.1369, 0.6884], ["Ca", 0.5236, 0.2463, 0.476], ["Ca", 0.2836, 0.9965, 0.5992], ["O", 0.742, 0.3197, 0.7868], ["O", 0.5777, 0.1004, 0.9055], ["O", 0.0061, 0.283, 0.7477], ["Ca", 0.1052, 0.7145, 0.3278], ["O", 0.0344, 0.4322, 0.453], ["Ca", 0.9198, 0.3103, 0.527], ["O", 0.1742, 0.4517, 0.8181], ["Ca", 0.8676, 0.6957, 0.8613], ["O", 0.5005, 0.581, 0.5472], ["O", 0.5086, 0.333, 0.5549], ["Si", 0.4584, 0.274, 0.6122], ["O", 0.485, 0.0044, 0.743], ["O", 0.4996, 0.0851, 0.416], ["Ca", 0.8415, 0.2869, 0.4083], ["O", 0.3532, 0.0456, 0.5175], ["O", 0.9089, 0.921, 0.8473], ["O", 0.7706, 0.373, 0.4857], ["O", 0.5542, 0.957, 0.3369], ["O", 0.2922, 0.2036, 0.6127], ["O", 0.2638, 0.6636, 0.6067], ["O", 0.9796, 0.4804, 0.327], ["O", 0.9305, 0.7629, 0.3213], ["Si", 0.4771, 0.9689, 0.8747], ["Si", 0.4984, 0.8826, 0.7721], ["Ca", 0.4903, 0.5019, 0.7171], ["O", 0.3031, 0.887, 0.6716], ["O", 0.6453, 0.4559, 0.3106], ["Ca", 0.3925, 0.4562, 0.3375], ["Si", 0.918, 0.8837, 0.3489], ["Ca", 0.7054, 0.6745, 0.2945], ["O", 0.7335, 0.8774, 0.4968], ["O", 0.7237, 0.461, 0.8627], ["O", 0.8801, 0.8652, 0.409], ["O", 0.8702, 0.739, 0.5787], ["Ca", 0.6669, 0.5477, 0.5765], ["O", 0.9751, 0.6269, 0.461], ["Si", 0.9996, 0.7818, 0.6123], ["Ca", 0.7213, 0.9137, 0.8791], ["Ca", 0.7736, 0.3718, 0.2889], ["O", 0.6398, 0.8818, 0.6417], ["Ca", 0.2925, 0.1282, 0.3783], ["O", 0.3291, 0.5136, 0.442], ["O", 0.693, 0.7118, 0.7009], ["O", 0.0103, 0.4496, 0.6763], ["O", 0.7973, 0.2008, 0.6875], ["O", 0.975, 0.6595, 0.6565], ["O", 0.6099, 0.5994, 0.3771], ["Si", 0.1387, 0.3208, 0.7848], ["O", 0.0365, 0.2273, 0.6523], ["Si", 0.0295, 0.0277, 0.8119], ["Ca", 0.9049, 0.774, 0.7222], ["O", 0.3649, 0.9955, 0.8442], ["O", 0.6712, 0.1926, 0.2366], ["H", 0.6934, 0.1799, 0.2022], ["H", 0.5747, 0.8485, 0.2056], ["H", 0.036, 0.4422, 0.3185], ["H", 0.4627, 0.5546, 0.2299], ["H", 0.6041, 0.6159, 0.8907], ["H", 0.0425, 0.4066, 0.9169], ["H", 0.0676, 0.4213, 0.8565], ["H", 0.9291, 0.1734, 0.8556]]}, "definitions": "The barrier for holes is the channel's valence edge less the insulator's, and that for electrons is the insulator's conduction edge less the channel's. By our own rule, the glass's valence edge passes over one filled level for every 20 anions, which in oxides usually puts it 0.2 to 0.7 eV under the highest, and with nitrogen can put it further. Its conduction edge passes over up to as many empty levels that are spread over fewer than ten atoms.", "run_times": ["r²SCAN and HSE06 on the channel in our DFT code, 2 runs (3 to 12 atoms): 24 to 45 s each on 16 vCPUs (AMD EPYC, Intel Xeon).", "melt, quench and vibrations of the glass with PET-MAD, 6 runs (113 atoms): 1,828 to 2,548 s each on 4 vCPUs (AMD EPYC).", "r²SCAN relaxation of the glass in our DFT code, 6 runs (113 atoms): 233 to 663 s each on 16 vCPUs (AMD EPYC, Intel Xeon).", "levels of the glass in our DFT code, once with HSE06 and twice with dielectric-dependent PBE0, 6 runs (113 atoms): 206 to 513 s each on 16 vCPUs (AMD EPYC, Intel Xeon).", "melt and quench of the film with PET-MAD, 16 runs (144 atoms): 1,176 to 3,022 s each on 4 vCPUs (AMD EPYC, Intel Xeon).", "relaxation of the sheet on the film with PET-MAD and D3, 16 runs (180 atoms): 320 to 656 s each on 4 vCPUs (AMD EPYC, Intel Xeon).", "r²SCAN+rVV10 relaxation of the stack in our DFT code, 16 runs (180 atoms): 82 to 363 s each on 16 vCPUs (AMD EPYC, Intel Xeon)."]}